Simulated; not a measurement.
{"formula": "LiU2O6", "space_group": "Pnn2", "property": "refractive index and optical absorption", "method": {"name": "r²SCAN+U by independent particles, moved to HSE06's gap, without excitons, local fields, phonons or spin–orbit coupling", "program": "dft", "known_error": "We have no test on magnets, and in our tests on 54 other crystals with direct gaps over 1.2 eV, it missed the refractive index measured below the gap by 3% on average."}, "notes": ["In a magnet one shift for all transitions is crude, and those within an ion's own shell, which colour many such crystals, are missing. With uranium, spin–orbit coupling could lower the edge by anything from almost nothing to about 1.2 eV, and no value from this spectrum is corrected for that. If p, d or f levels of uranium form a band edge, spin–orbit coupling mixes them, which can brighten a weak or forbidden transition, though not one that parity forbids, and can shrink the spread between polarisations. r²SCAN+U misplaces the f levels of uranium, so the transitions from or to them are unreliable.", "Spin–orbit coupling, which is left out, splits a partly filled f shell, and may change the gap and this spectrum markedly.", "The onsets share the error of HSE06's gap. We have no test on such magnets, and in our tests on four magnetic dioxides of actinides HSE06 missed the measured gap by 0.3 eV on average.", "The remaining notes are on the crystal's structure and ground state.", "The ground state's moments on uranium are the spins alone, without the orbital moments that spin–orbit coupling brings. The real moments on uranium, and their order, may be quite different, or they may vanish.", "In our tests on UO₂, CeO₂ and CeF₃, the gap in r²SCAN+U was about 1 to 3 eV too narrow (against the measured gaps in Chen and Kaltsoyannis, J. Phys. Chem. C 126, 11426, 2022; Lukens et al., Chemical Science, 2023; and Itoh et al., Journal of Luminescence, 2009).", "With spin–orbit coupling a gap in r²SCAN+U is usually too narrow, so it needn't be nearer the real one than the gap without.", "r²SCAN+U can choose the wrong magnetic order, or give one to a crystal that really has none.", "With a U, an order of the f orbitals can distort a crystal far more than it really does."], "caution": "Some of these results are doubtful; see the notes after them.", "values": {"refractive_index_at_long_wavelengths": 2.12, "electronic_permittivity": 4.47, "refractive_index_at_589_nm": 2.19, "refractive_index_at_589_nm_by_polarisation": {"along a": 2.14, "along b": 2.22, "along c": 2.2}, "birefringence_at_long_wavelengths": 0.074, "birefringence_at_589_nm": 0.08, "abbe_number": 20, "onset_of_direct_absorption_at_1_per_μm_eV": 2.98, "onset_above_band_gap_eV": 0.03, "onset_of_direct_absorption_at_10_per_μm_eV": 4.37, "direct_absorption_at_589_nm_per_μm": 0, "efficiency_of_an_ideal_solar_cell_0.5_μm_thick_by_direct_absorption_percent": 1.7}, "structure": {"cell": {"a": 5.111, "b": 5.41, "c": 9.305}, "sites": [["Li", "2a", 0, 0, 0], ["U", "2b", 0, 0.5, 0.1805], ["U", "2b", 0, 0.5, 0.8129], ["O", "4c", 0.1803, 0.3396, 0.0016], ["O", "4c", 0.2285, 0.8162, 0.1713], ["O", "4c", 0.2394, 0.827, 0.8222]], "relaxed_in": "r²SCAN+U (U = 1 eV on uranium)", "starting_structure": "a calculated one from the Alexandria database"}, "ground_state": {"method": "r²SCAN+U", "program": "dft", "energy_above_hull_meV_per_atom": 69, "magnetic_order": "ferromagnetic", "kind_of_order_is_decided_in_this_method": false}, "notes_on_the_results": {"notes": ["Every transition is moved up by 1.44 eV, which makes the least direct gap 2.96 eV, as in HSE06. That is also its band gap, to within 0.02 eV.", "The transition across r²SCAN+U's least direct gap, at Γ, is forbidden or nearly so: its Kane energy 2|p|²/m is under 0.01 eV. The first transition at that point whose mean Kane energy is 1 eV or more lies 2.48 eV higher.", "Some polarisation reaches 1 per μm at 2.96 eV, but from 3.04 to 3.30 eV none does, and only at 3.37 eV do they all. By axis, it is first reached at 3.37 eV along a, 3.31 eV along b and 2.96 eV along c. In between, the strongest absorption falls back to 0.00 per μm, at 3.14 eV.", "Up to 10 eV, the mean ε₂, smoothed by 0.1 eV, has a peak of 4.8 at 5.3 eV.", "Sunlight (AM1.5G) offers 2.2 mA/cm² above the band gap of 2.95 eV, of which a film 500 nm thick on a mirror, with no reflection at its front, absorbs 0.7. With only the radiative loss of a perfect absorber with that gap, a film's efficiency would be 1.7%.", "A weaker band lies below the main absorption, and the onset at 1 per μm may be either's.", "The remaining notes are on the crystal's structure and ground state.", "The crystal's relaxation began in space group Pnnm with 18 atoms in the primitive cell, and didn't keep that symmetry.", "The magnetic order is undecided, since the lowest states are too close to rank with confidence."]}, "run_times": {"this_property": ["HSE06 single point, 2 runs (18 atoms, 32 k-points, spin-polarised): 82 s to 2.7 min each on 16 vCPUs (AMD EPYC).", "PBEsol+U single point, 2 runs (18 atoms, 12 k-points, spin-polarised): 16 to 28 s each on 4 vCPUs (Intel Xeon 6975P-C).", "PBEsol+U search for the lowest filling of the orbitals (18 atoms, 12 k-points, spin-polarised, light settings): 3.2 min on 4 vCPUs (Intel Xeon).", "r²SCAN+U single point with independent-particle optics, 2 runs (18 atoms, 192 k-points, spin-polarised): 94 s (1 k-point for the optics, 75 empty bands) and 15 min (103 empty bands, k·p interpolation between the k-points) on 16 vCPUs (Intel Xeon).", "Together these used 5.9 vCPU-hours."]}}